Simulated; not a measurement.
{"formula": "Tl2AgF6", "space_group": "P4_2/mnm", "property": "Bader charges", "method": {"name": "r²SCAN, with Bader's analysis of the density", "program": "our DFT code", "known_error": "In our tests on over 100 crystals, our DFT code's and VASP's mean charges of an element differed by 0.01 e in the median, and by about 0.3 e at most, in perchlorates, where our DFT code's match a calculation with all the electrons."}, "notes": ["A Bader charge is not an oxidation state: in a salt it's usually smaller, and in an alloy it also counts how the atoms share the space.", "Our own script averages the atoms' charges, and gives any maximum of the density on a bond between two like atoms of a non-metal or metalloid to those atoms.", "Electrons between the atoms, as in an electride, count as an atom's unless the density has a maximum there.", "The values leave out spin–orbit coupling."], "caution": "The crystal's structure or ground state is in some doubt; see the notes after the results.", "values": {"mean_charges_e": {"Tl": 1.68, "Ag": 0.84, "F": -0.7}, "mean_basin_volumes_Å3": {"Tl": 18.1, "Ag": 20.2, "F": 16.1}}, "structure": {"cell": {"a": 5.289, "c": 10.939}, "sites": [["Tl", "4e", 0, 0, 0.3341], ["Ag", "2a", 0, 0, 0], ["F", "4f", 0.3127, 0.3127, 0], ["F", "8j", 0.2986, 0.2986, 0.3215]], "relaxed_in": "r²SCAN", "starting_structure": "a calculated one from the Alexandria database"}, "ground_state": {"method": "r²SCAN", "program": "our DFT code", "energy_above_hull_meV_per_atom": 82, "magnetic_order": "none"}, "notes_on_the_results": {"notes": ["The remaining notes are on the crystal's structure and ground state.", "In our runs, under 1% of the halogen-rich crystals that began from a measured structure were metals without moments. So the real crystal may distort, split its valences or take moments, and have a gap, though HSE06 seldom opened one in such a metal's own structure."]}, "run_times": {"this_property": ["Our DFT code, r²SCAN single point with Bader charges (18 atoms, 294 k-points): 21 s on 4 vCPUs (Intel Xeon)."]}}